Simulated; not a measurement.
{"film": "amorphous In–Ga oxide (In:Ga = 1:2)", "defect": "an oxygen vacancy", "method": "Plane-wave PAW DFT in VASP 6.6.1, with the potentials In_d, Ga_d_GW, Zn, O and H, at 450 eV, in a periodic amorphous cell of about 72 metal atoms, made self-consistent at the one k-point (¼, ¼, ¼). Each run begins with a rough one in PBEsol, which in a charged cell gives a BRMIX warning, as it starts from neutral atoms. Every run is a single point at a structure that r²SCAN relaxed in our DFT code, in a cell that a learned potential had quenched. A defect's structure is a minimum from a search about one site. It needn't be the lowest there, nor its charge the stable one. The cell has one defect for about 100 O, and a uniform background cancels any charge. Its O are matched to the perfect film's by the least movement, which also names any vacant site, and a distance from the defect is from the nearest of that site and its H. r²SCAN and LAK are meta-GGAs, and HSE06 is a screened hybrid. A quadrupole coupling, as NMR sees it, is C_Q = eQV_zz/h, where V_zz is the largest principal value in size of the electric field gradient at the nucleus, with the atoms at rest and no spin. η is that tensor's asymmetry, from 0 to 1, and near 1 the sign of C_Q means little. Q is 2.85783 for ²H, −25.58 for ¹⁷O, 772 for ¹¹⁵In, 107 for ⁷¹Ga and 122 for ⁶⁷Zn, in mb (Pyykkö, Mol. Phys. 116, 1328, 2018), the last good to 8%. The cores are frozen, so their polarisation is left out. The atoms described are any H, any hydroxyl's O, the nearest metal to any H on metal and, where electrons are trapped, the nearby metal or pair of metals whose spheres gain most s electrons in r²SCAN. Beside an H, those must also match the metals that hold the electrons in our DFT code. If that leaves no O or no metal, the most changed one is added, which is that within 4 Å whose 1s level the defect moves most, up or down. In, Ga and Zn count as bonded to O within 2.65, 2.35 and 2.5 Å, and to H within 2.45, 2.2 and 2.25, and H to O within 1.3.", "film's_making": "The film is modelled by 8 cubic, periodic and stoichiometric cells of 180 atoms, with no surface and no hydrogen of their own. A learned potential cooled each from a melt, at 10 K/ps from 1,900 to 700 K, at no pressure. r²SCAN relaxed the cells to zero pressure, though a cube keeps a shear stress of about 1 GPa, and aged them: it put a vacancy (neutral, and +2) or a proton at each O, or a hydride beside each metal atom, relaxed, undid that and relaxed again, and kept any form that was over 0.04 eV lower with no O–O or metal–metal bond. A wider search can still find lower ones. A sputtered or ALD film isn't made so, and its structure may differ.", "known_errors": "Against PySCF's r²SCAN with all electrons in 11 small molecules, the gradients at In, Ga and Zn were on average 10 to 12% too small with the usual potentials, and 2 to 4% with semicore ones, which free the next s and p shells. With either they were about 4% too small at O, and 3% too large at H. In four cells of amorphous InGaZnO₄, semicore potentials raised In's by 10%, Ga's by 9% and Zn's by 4%. No value here is corrected for that. In five defects' cells with the usual potentials, a cutoff of 600 eV or four k-points moved an element's in r²SCAN by under 1% on average. No larger cell was tried, and no second code has repeated a film.", "lab_check": "Against seven measured couplings of Zn, Ga and O in crystalline oxides and hydroxides, r²SCAN's median miss was 20%, which misses our bar of 15%, LAK's 20% and HSE06's 18%. r²SCAN's were 20 to 26% too small at three Ga, 43% at the one Zn, and up to 17% too large at three O. With semicore potentials, which we tried afterwards, its median miss was 18%. We found none at In or H, or in a film.", "series": "Quadrupole couplings: oxygen vacancies in amorphous In–Ga oxide (In:Ga = 1:2)", "cell": {"name": "cell 1, site 140", "atoms_with_no_defect": "In24 Ga48 O108", "side_Å": 13.02, "film's_density_g/cm³": 5.82}, "charge": "0", "metals_about_the_vacant_site_in_the_perfect_film": "In2Ga2", "atoms_within_4_Å_of_the_defect_or_described_below,_by_their_numbers_in_this_cell,_xyz_in_Å": "the vacant site: 0.00 0.00 0.00; Ga 55: -0.34 -0.75 -1.55; In 5: 1.47 0.99 0.00; O 88: -1.80 -0.96 -0.26; Ga 24: -1.93 0.41 0.94; O 131: 0.63 -2.26 -0.74; O 178: -0.94 -0.18 2.33; In 23: 0.61 -1.49 2.25; O 111: -1.09 1.40 -2.15; O 130: -1.63 2.23 0.87; O 98: 2.05 0.07 2.23; O 78: 1.24 -0.70 -2.67; O 138: 2.98 -0.67 -0.43; O 150: 1.88 1.95 -1.95; Ga 33: 2.38 -2.06 -1.53; O 157: -1.65 -1.53 -2.76; In 22: -1.35 3.30 -0.88; Ga 47: 0.40 2.15 -3.01; O 133: 2.13 2.72 1.39; O 83: 2.32 -2.59 1.84", "about_this_form": ["In r²SCAN this form's highest filled level lies 0.3 to 0.7 eV under the conduction edge. ", "The film doesn't go back once this defect is undone, so its changes include a lasting rearrangement."], "nuclei": [{"nucleus": "¹⁷O of atom 178", "is": "the most changed O within 4 Å", "neighbours_(and_how_many_O_each_metal_has)": "Ga at 1.81 Å (4 O), Ga at 1.89 Å (6 O), In at 2.03 Å (5 O)", "from_the_defect_Å": 2.52, "in_the_perfect_film": "Ga at 1.84 Å (5 O), Ga at 1.88 Å (5 O), In at 2.04 Å (5 O)", "moved_from_there_Å": 0.25, "in_the_perfect_film_in_r²SCAN": {"C_Q_MHz": 4.64, "η": 0.31}, "C_Q_MHz": {"r²SCAN": 5.27, "LAK": 4.9, "HSE06": 5.52}, "η": {"r²SCAN": 0.1, "LAK": 0.1, "HSE06": 0.11}}, {"nucleus": "¹¹⁵In of atom 5", "is": "a metal with a share of the trapped electrons", "neighbours": "O at 2.21, 2.28, 2.32 and 2.48 Å; nearest metal Ga at 2.95 Å", "from_the_defect_Å": 1.77, "in_the_perfect_film": "O at 2.06, 2.15, 2.16, 2.21 and 2.23 Å; nearest metal Ga at 3.06 Å", "moved_from_there_Å": 0.46, "s_electrons_gained_in_r²SCAN": 0.24, "in_the_perfect_film_in_r²SCAN": {"C_Q_MHz": 267, "η": 0.52}, "C_Q_MHz": {"r²SCAN": -96, "LAK": -113, "HSE06": -111}, "η": {"r²SCAN": 0.92, "LAK": 0.76, "HSE06": 0.84}}], "other_atoms_within_4_Å": {"columns": "the atom (and its neighbours), its distance from the defect in Å, C_Q in MHz in the perfect film in r²SCAN, the same here in r²SCAN, LAK and HSE06, and η here in r²SCAN", "rows": ["Ga 55 (4 O, was 5 O) 1.75 15.8 -15.2 -15.0 -15.9 0.84", "O 88 (InGa2, was In2Ga) 2.06 5.22 4.53 4.26 4.62 0.34", "Ga 24 (4 O, was 5 O) 2.19 -13.6 14.2 14.3 14.6 0.93", "O 131 (Ga3) 2.46 3.98 3.38 3.15 3.50 0.13", "In 23 (5 O) 2.76 379 465 459 489 0.55", "O 111 (InGa2, was InGa3) 2.79 -2.91 -2.55 -2.39 -2.66 0.43", "O 130 (InGa2) 2.90 5.35 5.28 4.95 5.48 0.30", "O 98 (In2Ga2) 3.03 -2.90 -3.42 -3.26 -3.62 0.43", "O 78 (Ga3) 3.03 -5.77 5.40 5.14 5.56 0.99", "O 138 (InGa3, was InGa2) 3.09 4.97 2.70 2.58 2.81 0.92", "O 150 (InGa2) 3.34 4.15 4.79 4.52 4.88 0.31", "Ga 33 (5 O, was 4 O) 3.50 -18.9 -18.8 -19.1 -19.5 0.34", "O 157 (InGa2) 3.56 5.97 5.13 4.76 5.36 0.28", "In 22 (5 O) 3.67 356 352 349 368 0.45", "Ga 47 (4 O, was 5 O) 3.72 -11.8 16.8 16.7 17.4 0.77", "O 133 (InGa2) 3.73 5.33 5.60 5.19 5.84 0.60", "O 83 (In2Ga) 3.93 5.37 6.00 5.53 6.29 0.54"]}, "run_times": ["r²SCAN ground state, with core levels and field gradients, in VASP, 2 runs (179 to 180 atoms): 533 to 870 s each on 16 vCPUs (AMD EPYC).", "LAK ground state, with core levels and field gradients, in VASP (179 atoms): 670 s on 16 vCPUs (Intel Xeon).", "HSE06 ground state, with core levels and field gradients, in VASP (179 atoms): 3,776 s on 16 vCPUs (AMD EPYC)."]}